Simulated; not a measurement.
{"formula": "LiTlSrF6", "space_group": "P312", "property": "refractive index and optical absorption", "method": {"name": "r²SCAN by independent particles, moved to HSE06's gap, without excitons, local fields, phonons or spin–orbit coupling", "program": "dft", "known_error": "In our tests on 54 crystals with direct gaps over 1.2 eV, it missed the refractive index measured below the gap by 3% on average, while Abbe numbers were about a quarter too high, and absorption near the edge was often only half the measured."}, "notes": ["If p, d or f levels of Tl form a band edge, spin–orbit coupling mixes them, which can brighten a weak or forbidden transition, though not one that parity forbids, and can shrink the spread between polarisations.", "The onsets rest on HSE06's gap, which is too narrow in such halides, and leave out excitons, which lower a real edge and so take back part of that error. In our tests on five, that gap lay from 1.5 eV under the measured edge of absorption to 0.3 above it.", "Coordinates of k are in the reciprocal axes of the conventional cell.", "The remaining notes are on the crystal's structure and ground state.", "The gap of a halide in r²SCAN is typically 25 to 35% too narrow, by our tests."], "structure": {"cell": {"a": 5.441, "c": 5.299}, "sites": [["Li", "1a", 0, 0, 0], ["Tl", "1c", "1/3", "2/3", 0], ["Sr", "1f", "2/3", "1/3", 0.5], ["F", "6l", 0.0145, 0.3168, 0.7798]], "relaxed_in": "r²SCAN", "starting_structure": "a calculated one from the Alexandria database"}, "values": {"refractive_index_at_long_wavelengths": 1.5, "electronic_permittivity": 2.24, "refractive_index_at_589_nm": 1.51, "refractive_index_at_589_nm_by_polarisation": {"across c": 1.52, "along c": 1.5}, "birefringence_at_long_wavelengths": 0.019, "birefringence_at_589_nm": 0.02, "abbe_number": 56, "onset_of_direct_absorption_at_1_per_μm_eV": 6.09, "onset_above_band_gap_eV": 0.42, "onset_of_direct_absorption_at_10_per_μm_eV": 6.49, "direct_absorption_at_589_nm_per_μm": 0, "efficiency_of_an_ideal_solar_cell_0.5_μm_thick_by_direct_absorption_percent": 0.0}, "ground_state": {"method": "r²SCAN", "program": "dft", "energy_above_hull_meV_per_atom": 60, "magnetic_order": "none"}, "notes_on_the_results": {"notes": ["Every transition is moved up by 1.32 eV, which makes the least direct gap 5.78 eV, as in HSE06. The band gap in HSE06 is 5.67 eV, and without phonons nothing is absorbed between the two.", "The transition across r²SCAN's least direct gap, at a point near k = (0, 0, 0.02), is weak: its Kane energy 2|p|²/m is 0.13 eV, as a mean over polarisations (0.19 across c and 0.00 along c). That is summed over the 2 transitions within about 0.03 eV of the lowest. The first transition at that point whose mean Kane energy is 1 eV or more lies 0.59 eV higher.", "Direct absorption that is under 1 per μm, but can still matter in a thick piece, begins at the least direct gap of 5.78 eV.", "Some polarisation reaches 1 per μm at 5.98 eV, and at 6.25 eV all of them do, a spread of 0.27 eV. By axis, it is first reached at 5.98 eV across c and 6.25 eV along c.", "Up to 13 eV, the mean ε₂, smoothed by 0.1 eV, has peaks of 1.6 at 7.7 eV and 2.9 at 8.7 eV."]}, "run_times": {"this_property": ["HSE06 single point with band energies (9 atoms, 4×4×4 k-mesh, bands at 3 k-points): 20 s on 16 vCPUs (Intel Xeon).", "r²SCAN single point with independent-particle optics (9 atoms, 150 k-points, 68 bands, k·p interpolation between the k-points): 76 s on 4 vCPUs (Intel Xeon).", "r²SCAN single point with independent-particle optics (9 atoms, 150 k-points, 1 k-point for the optics, 22 empty bands): 28 s on 4 vCPUs (Intel Xeon).", "Together these used 12 vCPU-minutes."]}}